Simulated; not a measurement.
{"reaction": "Sb(vinyl)3 → SbH(vinyl)2 + C2H2", "what": "β-Hydride elimination from vinyl in trivinylantimony, in the gas", "ligands": {"vinyl": "vinyl"}, "about": "Each species is calculated as one uncharged molecule in vacuum, in its lowest form found, whatever its form in a real solid, liquid or vapour. Molecules are chosen to fill series, and some have never been made.", "series": ["β-Hydride elimination from vinyl in M(vinyl)3, in the gas", "β-Hydride elimination from X in SbX3, in the gas"], "method": {"program": "The DFT code, in Gaussian basis sets, with all electrons and scalar relativity (X2C).", "structures": "Shapes, conformers and spins were searched with the learned potential OrbMol-v2. The lowest few of each spin were then relaxed in PBE0-D3(BJ), which also gave the harmonic vibrations. That used x2c-TZVPPall on C and H, and the energies' basis on other atoms.", "energies": "Single points on those structures, each with a search for lower electronic states, in x2c-TZVPPall (quadruple zeta from K on) with added diffuse functions, and with no counterpoise correction. Open shells are unrestricted, and so is a singlet where that lowers it. Each species has the spin that is lowest in ωB97M-V, which is the main method. ωB97M(2) is a double hybrid.", "CCSD(T)": "On restricted Hartree–Fock orbitals, in x2c-TZVPPall, plus MP2's change on going to x2c-QZVPPall with added diffuse functions. Hf to Hg instead have cc-pwCVTZ-PP and cc-pwCVQZ-PP, with core potentials. The valence is correlated, with any shells just under it, and the rest is frozen. It isn't extrapolated to a complete basis.", "thermal_terms": "An ideal gas at 1 bar, of rigid rotors with PBE0-D3(BJ)'s unscaled harmonic vibrations. The entropy of modes under about 100 cm⁻¹ is damped by Grimme's formula. Only one conformer counts, so entropies and free energies of floppy molecules are rough. All the methods share these terms, and the spin–orbit shift.", "charges_and_bond_orders": "Intrinsic charges and spin populations come from the DFT code's own form of intrinsic atomic orbitals, and bond orders are Wiberg–Mayer indices in similar orbitals.", "spin_orbit_coupling": "Its shift is that of self-consistent two-component PBE0, in a triple-zeta basis with spin–orbit core potentials on heavy atoms. A light degenerate radical has its first-order lowering instead, and a free F, Cl or Br atom has its hydride's shift plus that lowering (an atom's from the DFT code's built-in PBE atom)."}, "check_against_measurements": "This kind of step is unchecked, as the check had no such case. On 16 measured enthalpies of reductive elimination (of H2, CH4, SiH4 or a halogen, mostly from groups 13 and 14), ωB97M-V is off by a mean of 11 kJ/mol (3.7%), and passes the marks that were set beforehand.", "check_of_the_search": "Of 139 random reactions that were searched again, with 2.5 times the effort and other random starts, 0 of 263 species and 2 of 32 saddles came out over 4 kJ/mol lower. The largest fall in a barrier was 41 kJ/mol (13%). The reaction enthalpies moved by a mean of 0.1 kJ/mol (0.04%). That leaves out 1 whose repeat hadn't ended.", "products_less_reactants": {"enthalpy_at_298_K_kJ_per_mol": {"ωB97M-V": 158.3, "PBE0-D3(BJ)": 177.5, "r²SCAN-D4": 168.4, "ωB97M(2)": 156.8, "CCSD(T)": 155.0}, "agreement": "The 5 values agree on its sign. They span 23 kJ/mol, or 14% of ωB97M-V's.", "its_parts_kJ_per_mol": {"ωB97M-V electronic energy": 176.2, "spin–orbit shift": -0.1, "PBE0-D3(BJ) zero-point energy": -20.1, "heating to 298 K": 2.3}, "PBE0-D3(BJ)_entropy_at_298_K_J_per_mol_K": 144, "ωB97M-V_Gibbs_energy_at_1_bar_kJ_per_mol": {"298 K": 115, "500 K": 84, "700 K": 53}, "D3(BJ)_dispersion's_part_of_PBE0's_value_kJ_per_mol": 9.9}, "barrier": {"path": "One step, in the reactant's spin, in which a hydrogen moves from the ligand's β carbon to the centre, through a four-membered ring. No other mechanism was searched, and one may be faster.", "search": "It's the lowest found in 48 tries with the learned potential OrbMol-v2, refined in PBE0-D3(BJ). Only the potential's own saddle, which lies close by, was followed downhill to both sides.", "check_against_measurements": "This reaction counts as unchecked, as the check had too few cases like it. A check on 9 measured activation energies (of β-hydride elimination from alkyls of B, Al and Ga, and of the decay of SiH4, Si2H6 and GeH4) missed its marks, as only 5 gave a saddle in PBE0. With ωB97M-V added for such saddles, 9 of the same cases give one, and ωB97M-V is off by a mean of 10 kJ/mol (6.3%), and most on Si2H6, whose saddle lies under its products. Its changes between like molecules are 83% off, and too few are clear for a verdict.", "from_the_separate_reactants_to_the_saddle_without_tunnelling": {"enthalpy_at_298_K_kJ_per_mol": {"ωB97M-V": 314.0, "PBE0-D3(BJ)": 293.1, "r²SCAN-D4": 274.0, "ωB97M(2)": 310.7, "CCSD(T)": 294.9}, "agreement": "The 5 values agree on its sign. They span 40 kJ/mol, or 13% of ωB97M-V's.", "its_parts_kJ_per_mol": {"ωB97M-V electronic energy": 336.4, "spin–orbit shift": -0.4, "PBE0-D3(BJ) zero-point energy": -22.9, "heating to 298 K": 0.8}, "PBE0-D3(BJ)_entropy_at_298_K_J_per_mol_K": 4, "ωB97M-V_Gibbs_energy_at_1_bar_kJ_per_mol": {"298 K": 313, "500 K": 311, "700 K": 308}, "D3(BJ)_dispersion's_part_of_PBE0's_value_kJ_per_mol": 0.4}, "saddle_in_PBE0-D3(BJ)": {"imaginary_wavenumber_cm⁻¹": 754, "breaking": [{"bond": "C–H", "length_Å": 1.33, "order": 0.48}, {"bond": "Sb–C", "length_Å": 2.949, "order": 0.46}], "forming": [{"bond": "Sb–H", "length_Å": 1.969, "order": 0.46}], "moving_hydrogen's_intrinsic_charge_e": 0.05, "centre's_intrinsic_charge_e": 0.62, "atoms_Å": "Sb 0.000 0.000 0.000; C 2.999 0.342 -0.457; C 1.814 0.850 -0.785; H 3.934 0.769 -0.810; H 3.092 -0.533 0.181; H 1.774 1.731 -1.423; C -0.765 1.185 -2.750; C -1.205 0.831 -1.548; H -1.444 1.562 -3.510; H 0.278 1.111 -3.037; H -2.264 0.899 -1.321; C -2.553 0.028 1.352; C -2.646 -1.060 0.755; H -3.129 0.684 1.991; H -1.393 0.666 1.222; H -2.879 -2.002 0.316"}}, "rates": {"method": "Transition-state theory for this one path, with no tunnelling or recrossing. It's capped where the step or its reverse would outrun the collisions of hard spheres 5 Å across. It's the forward rate alone, in the high-pressure limit, so a small molecule at a reactor's pressure can be far slower, and a surface far faster. The rates aren't checked against measurements, and an error of 10 kJ/mol changes one 8-fold at 300 °C. The methods share their entropies, whose error can be tenfold too, and isn't in the spread.", "200 °C": {"log10_of_the_rate_per_s": {"ωB97M-V": -21.4, "PBE0-D3(BJ)": -19.1, "r²SCAN-D4": -17.0, "ωB97M(2)": -21.0, "CCSD(T)": -19.3}, "spread_across_methods_in_powers_of_ten": 4.4, "in_ωB97M-V": {"set_by": "the saddle", "ΔH_kJ_per_mol": 315, "log10_of_the_prefactor_of_exp(−ΔH/RT)_per_s": 13.4}}, "300 °C": {"log10_of_the_rate_per_s": {"ωB97M-V": -15.2, "PBE0-D3(BJ)": -13.3, "r²SCAN-D4": -11.5, "ωB97M(2)": -14.9, "CCSD(T)": -13.4}, "spread_across_methods_in_powers_of_ten": 3.6, "in_ωB97M-V": {"set_by": "the saddle", "ΔH_kJ_per_mol": 316, "log10_of_the_prefactor_of_exp(−ΔH/RT)_per_s": 13.6}}, "400 °C": {"log10_of_the_rate_per_s": {"ωB97M-V": -10.8, "PBE0-D3(BJ)": -9.2, "r²SCAN-D4": -7.7, "ωB97M(2)": -10.5, "CCSD(T)": -9.3}, "spread_across_methods_in_powers_of_ten": 3.1, "in_ωB97M-V": {"set_by": "the saddle", "ΔH_kJ_per_mol": 316, "log10_of_the_prefactor_of_exp(−ΔH/RT)_per_s": 13.7}}}, "species": [{"species": "Sb(vinyl)3", "name": "trivinylantimony", "formula": "C6H9Sb", "spin": "singlet", "starts_relaxed": {"by the learned potential": 48, "by DFT, until clearly higher": 3}, "in_PBE0-D3(BJ)": {"bonds_to_the_centre": [{"ligand": "vinyl", "count": 3, "distances_Å": {"Sb–C": 2.136}, "bond_order": 0.91, "relaxed_force_constant_N_per_m": 222, "ligand's_intrinsic_charge_e": -0.25}], "angles_degrees": {"C–Sb–C": [94, 96]}, "centre's_charge_e": {"intrinsic": 0.75, "Bader": 1.16}, "dipole_moment_D": 0.58, "highest_filled_level_eV": -6.66, "orbital_gap_eV": 5.96, "zero_point_energy_kJ_per_mol": 329.6, "entropy_at_298_K_J_per_mol_K": 421, "strongest_harmonic_infrared_bands_[cm⁻¹,km/mol]": [[555, 93], [991, 58], [1034, 44], [3121, 54], [3147, 28]], "atoms_Å": "Sb 0.000 0.000 0.000; C 2.852 -0.793 -0.773; C 1.573 -1.110 -0.925; H 3.646 -1.368 -1.240; H 3.166 0.058 -0.175; H 1.298 -1.971 -1.531; C -1.966 1.117 -2.058; C -1.259 0.047 -1.720; H -1.938 2.033 -1.476; H -2.608 1.128 -2.935; H -1.317 -0.853 -2.328; C -2.178 -2.116 0.573; C -0.933 -1.737 0.831; H -2.811 -1.575 -0.123; H -2.620 -2.986 1.050; H -0.337 -2.304 1.543"}}, {"species": "SbH(vinyl)2", "name": "hydridodivinylantimony", "formula": "C4H7Sb", "spin": "singlet", "starts_relaxed": {"by the learned potential": 32, "by DFT, until clearly higher": 3}, "in_PBE0-D3(BJ)": {"bonds_to_the_centre": [{"ligand": "H", "count": 1, "distances_Å": {"Sb–H": 1.716}, "bond_order": 0.94, "relaxed_force_constant_N_per_m": 218, "ligand's_intrinsic_charge_e": -0.11}, {"ligand": "vinyl", "count": 2, "distances_Å": {"Sb–C": 2.138}, "bond_order": 0.93, "relaxed_force_constant_N_per_m": 216, "ligand's_intrinsic_charge_e": -0.25}], "angles_degrees": {"C–Sb–C": [95], "C–Sb–H": [93, 95]}, "centre's_charge_e": {"intrinsic": 0.6, "Bader": 1.1}, "dipole_moment_D": 0.65, "highest_filled_level_eV": -6.78, "orbital_gap_eV": 6.15, "zero_point_energy_kJ_per_mol": 238.0, "entropy_at_298_K_J_per_mol_K": 365, "strongest_harmonic_infrared_bands_[cm⁻¹,km/mol]": [[654, 49], [676, 47], [994, 37], [1033, 30], [1926, 186]], "atoms_Å": "Sb 0.000 0.000 0.000; H -0.427 -1.656 0.136; C -0.013 1.014 2.910; C -0.744 0.466 1.949; H -0.444 1.281 3.871; H 1.046 1.218 2.786; H -1.803 0.288 2.117; C 3.035 0.292 0.024; C 2.014 -0.293 0.634; H 2.898 0.941 -0.836; H 4.060 0.146 0.354; H 2.188 -0.934 1.494"}}, {"species": "C2H2", "name": "acetylene", "formula": "C2H2", "smiles": "C#C", "spin": "singlet"}], "run_times": ["search over shapes, conformers and spins, with the learned potential OrbMol-v2, 3 runs (4 to 16 atoms): 14 to 191 s each on 4 vCPUs (AMD EPYC).", "PBE0-D3(BJ) relaxations and vibrations, in the DFT code (16 atoms): 382 s on 8 vCPUs (AMD EPYC).", "single points in four functionals, with PBE0's charges and bond orders, in the DFT code, 2 runs (16 atoms): 125 to 272 s each on 8 vCPUs (AMD EPYC).", "PBE0-D3(BJ) relaxations and vibrations, in the DFT code, 2 runs (4 to 12 atoms): 8 to 217 s each on 4 vCPUs (AMD EPYC).", "single points in four functionals, with PBE0's charges and bond orders, in the DFT code, 2 runs (4 to 12 atoms): 18 to 105 s each on 4 vCPUs (AMD EPYC).", "PBE0 single points without and with spin–orbit coupling, in the DFT code, 4 runs (4 to 16 atoms): 5 to 18 s each on 4 vCPUs (AMD EPYC).", "CCSD(T) in a triple-zeta basis, and MP2 in a quadruple-zeta one, in the DFT code, 3 runs (12 to 16 atoms): 44 to 311 s each on 16 vCPUs (AMD EPYC, Intel Xeon).", "CCSD(T) in a triple-zeta basis, and MP2 in a quadruple-zeta one, in the DFT code (4 atoms): 8 s on 4 vCPUs (AMD EPYC).", "search for the saddle point, with the learned potential OrbMol-v2 (16 atoms): 765 s on 4 vCPUs (AMD EPYC).", "PBE0-D3(BJ) saddle search and vibrations, in the DFT code (16 atoms): 101 s on 8 vCPUs (AMD EPYC)."]}